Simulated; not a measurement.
{"formula": "InAs", "space_group": "F-43m", "property": "point defect", "of": {"defect": "F on As's site"}, "method": {"name": "DD-RSH-CAM supercell at one k-point, with the atoms relaxed from where r²SCAN+rVV10 left them after a search in PBEsol, and corrected for its size, with r²SCAN+rVV10's changes of energy in a larger supercell of 128 atoms", "program": "VASP 6.6.1, with our DFT code for the band gap and the permittivities, and pydefect 0.10.1 for the correction", "known_error": "This sort of defect wasn't checked systematically, but donors' levels deeper than 0.1 eV were 0.4 eV from measured ones on average, and anion vacancies' 0.2 eV; those tests had no larger supercell and no relaxation in the hybrid. This method failed a later check on impurities in Ge, which was that check's only host with a gap under 1 eV. It missed 3 of 7 measured levels, and we allowed at most a fifth. With each missed one put at a band edge, it was off by 30% of the gap on average, and a guess of mid-gap by 38%. That leaves out 23 more, which it hadn't settled or hadn't been run for."}, "notes": ["Those differ slightly, which adds to the error of any difference between the runs, and can by itself fail a check.", "Only the nearest neighbours are listed, so longer bonds may be left out."], "caution": "Some of these results are doubtful; see the notes after them.", "structure": {"cell": {"a": 6.082}, "sites": [["In", "4a", 0, 0, 0], ["As", "4c", 0.25, 0.25, 0.25]], "relaxed_in": "r²SCAN+rVV10", "starting_structure": "a measured one from the Crystallography Open Database"}, "values": {"host_band_gap_eV": 0.47}, "ground_state": {"method": "r²SCAN+rVV10", "program": "our DFT code", "energy_above_hull_meV_per_atom": 0, "magnetic_order": "none"}, "notes_on_the_results": {"notes": ["Charges from +2 to 0 were calculated, in a supercell of 54 atoms whose images lie 12.9 Å apart. There, at one mean-value k-point, away from Γ, VASP relaxed ten defect structures with PBEsol, and then, with r²SCAN+rVV10, the best at each charge that the defect held. A relaxation stops, often at its first step in the second functional, once it is predicted to gain under 4 meV more in the first or 8 meV in the second, and that gain is counted. One that runs out of steps may have up to 50 meV left. The size correction (after Kumagai and Oba) uses a static permittivity of 14.9, from our DFT code's perturbation theory with r²SCAN. That functional gives this crystal a direct gap of only 0.15 eV, so the permittivity is a rough one, from a coarse k-mesh that avoids the points of high symmetry.", "VASP then relaxed the perfect cell and three of the defect's structures in DD-RSH-CAM, on the same lattice but without dispersion forces. The perfect cell's atoms hardly moved. The valence-band top is the perfect cell's highest level, moved by r²SCAN's step from its k-point to the true top, and the gap of 0.5 eV is DD-RSH-CAM's by our DFT code. DD-RSH-CAM's share of exact exchange falls from 100% at short range to 7% at long range, which is the inverse of the crystal's electronic permittivity, and is half way between at 0.4 Å.", "With r²SCAN+rVV10, VASP also relaxed the states that are stable or nearly so in a larger supercell, of 128 atoms whose images lie 17.2 Å apart, and corrected them likewise. That changed their energies by −0.02 eV at +2, +0.05 eV at +1 and −0.01 eV at 0. DD-RSH-CAM wasn't run in that cell, and its energies at those charges are given the same changes.", "As the Fermi level rises through the gap, the defect's charge seems to go from +2 to +1, then 0. (+2/+1) isn't settled: at a charge of +1, not every starting structure settled in the search for a distortion that traps its electron. (+1/0) isn't settled: at a charge of +1, not every starting structure settled in the search for a distortion that traps its electron. It isn't known whether the defect can turn negative.", "Counting from the valence-band top, the study from r²SCAN+rVV10's energies, in HSE06's gap of 0.4 eV, has (+2/0) unsettled at 0.30 eV.", "At a charge of +2, it has 2 In at 2.23 Å, where As had 4 In at 2.63 Å (of which 2 In are now 3.67 to 3.74 Å away), and lies 0.8 Å off the site.", "At a charge of 0 it can rearrange, but the best such structure that was found misses being stable by 0.07 eV where it comes nearest: it has 2 In at 2.21 Å, where As had 4 In at 2.63 Å (of which 2 In are now 3.14 to 3.17 Å away), and lies 1.2 Å off the site.", "The defect's own relaxation in DD-RSH-CAM gained 0.03 eV at +2, 0.04 eV at +1 and 0.03 eV at 0.", "These further numbers aren't settled. By DD-RSH-CAM's own states, at +2, +1 and 0, the metastable (+1/0) lies 0.23 eV below the conduction-band bottom, and (+2/+1) lies 0.28 eV inside the conduction band.", "This defect has settled charges or levels only in r²SCAN+rVV10, so no other functional confirms them.", "The remaining notes are on the crystal's structure and ground state.", "In r²SCAN+rVV10, a gap as narrow as this crystal's is often half the real one, or less."]}, "run_times": {"this_property": ["Our DFT code, r²SCAN DFPT permittivity and Born charges with their ground state (2 atoms, 9×9×9 k-mesh, 14×14×14 k-mesh for the density and further k-points of its own for the field's response): 18 s on 4 vCPUs (Intel Xeon).", "Our DFT code, RPA@r²SCAN dielectric matrix at one q-point with its ground state (2 atoms, 2×2×2 k-mesh, 505 empty bands, 150 eV screening cutoff): 3 s on 4 vCPUs (Intel Xeon).", "Our DFT code, DD-RSH-CAM single point (2 atoms, 7×7×7 k-mesh): 9 s on 16 vCPUs (Intel Xeon).", "Our DFT code, DD-RSH-CAM's screened stand-in single point with band energies, 2 runs (2 atoms, 7×7×7 k-mesh): 13 s (bands at 1 k-point) and 17 s (bands at 2 k-points) on 16 vCPUs (Intel Xeon).", "Our DFT code, r²SCAN single point, 2 runs (2 atoms): 2 s (6×6×6 k-mesh) and 6 s (9×9×9 k-mesh) on 4 vCPUs (AMD EPYC 9R45).", "Our DFT code, r²SCAN single point with band energies, 4 runs (2 atoms, 7×7×7 k-mesh): from 3 s (bands at 2 k-points) to 5 s (bands at 4 k-points) on 4 vCPUs, summing to 16 s.", "Our DFT code, HSE06 single point with band energies, 2 runs (2 atoms, 7×7×7 k-mesh): 5 s (bands at 1 k-point) and 17 s (bands at 2 k-points) on 16 vCPUs (AMD EPYC).", "Our DFT code, r²SCAN DFPT permittivity and Born charges with their ground state (2 atoms, 5×5×5 k-mesh): 16 s on 4 vCPUs (Intel Xeon Platinum 8488C).", "Our DFT code, r²SCAN DFPT Γ-point phonons with their ground state (2 atoms, 5×5×5 k-mesh): 31 s on 4 vCPUs (Intel Xeon Platinum 8259CL).", "pydefect, finite-size charge corrections, 12 runs: 1 to 3 s each on 4 vCPUs, summing to 24 s.", "Its runs, timed or not, include those on the perfect crystal, and the semilocal search for the defect's structures."]}}